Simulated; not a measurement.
{"formula": "SrPuCl6", "space_group": "R-3", "property": "band gap", "method": {"name": "HSE06, without phonons or spin–orbit coupling", "program": "dft", "known_error": "We have no test on such magnets, and in our tests on four magnetic dioxides of actinides HSE06 missed the measured gap by 0.3 eV on average."}, "notes": ["The least direct gap is taken within one spin.", "Spin–orbit coupling, which is left out, splits a partly filled f shell, and may change this gap markedly.", "Coordinates of k are in the reciprocal axes of the conventional cell.", "The remaining notes are on the crystal's structure and ground state.", "A partly filled 5f shell has several states in r²SCAN, and a calculation can end in one that is up to 0.1 eV per atom above the lowest, with another gap and another ranking of the magnetic orders.", "r²SCAN puts the filled 5f levels of plutonium too high and the empty ones too low, so the real gap may be much wider than r²SCAN's, as it was by 1.5 to 2 eV in our tests of three dioxides.", "r²SCAN+rVV10 can choose the wrong magnetic order, or give one to a crystal that really has none."], "caution": "The crystal's structure or ground state is in some doubt; see the notes after the results.", "structure": {"cell": {"a": 6.558, "c": 19.209}, "sites": [["Sr", "3a", 0, 0, 0], ["Pu", "3b", 0, 0, 0.5], ["Cl", "18f", 0.0284, 0.3323, 0.4195]], "relaxed_in": "r²SCAN+rVV10", "starting_structure": "a calculated one from the Open Quantum Materials Database"}, "values": {"band_gap_eV": 2.77, "gap_type": "indirect", "valence_top_at": "Γ", "conduction_bottom_at": "zone-boundary point k = (0, 0, 1.5)", "least_direct_gap_eV": 2.89, "least_direct_gap_at": "Γ", "band_gap_with_spin_orbit_eV": null}, "ground_state": {"method": "r²SCAN+rVV10", "program": "dft", "energy_above_hull_meV_per_atom": 42, "band_gap_eV": 1.15, "band_gap_with_spin_orbit_eV": 1.25, "magnetic_order": "ferromagnetic", "kind_of_order_is_decided_in_this_method": false}, "notes_on_the_results": {"notes": ["Both edges belong to the majority spin.", "HSE06 with spin–orbit coupling isn't set up here for magnets. The change that the coupling makes in r²SCAN+rVV10 would leave a gap of 2.86 eV, but what it does to this partly filled shell there needn't hold in HSE06.", "The remaining notes are on the crystal's structure and ground state.", "The ground state's moments on plutonium are the spins alone, without the orbital moments that spin–orbit coupling brings. The real moments on plutonium, and their order, may be quite different, or they may vanish.", "The magnetic order is undecided, since the lowest states are too close to rank with confidence.", "The gap depends on the order: in r²SCAN+rVV10 and on the same k-points, another state, with opposed spins and no net moment, has a gap that is 0.07 eV wider."]}, "run_times": {"this_property": ["HSE06 single point with band energies, 2 runs (8 atoms, 50 k-points, bands at 2 k-points, spin-polarised): 3.3 to 3.7 min each on 16 vCPUs (Intel Xeon).", "PBEsol+U single point, 2 runs (8 atoms, 16 k-points, spin-polarised): 7 to 11 s each on 4 vCPUs (Intel Xeon).", "PBEsol+U search for the lowest filling of the orbitals (8 atoms, 16 k-points, spin-polarised, light settings): 2.2 min on 4 vCPUs (Intel Xeon).", "Together these used 2.0 vCPU-hours."]}}